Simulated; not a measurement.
{"formula": "BaNi3Sn2", "space_group": "P6_3/mmc", "property": "relaxed structure and formation energy", "method": {"name": "r²SCAN", "program": "dft", "known_error": "On alloys and other crystals with few anions or none in our tests, it missed measured formation enthalpies by 0.05 eV per atom and volumes by 1.5% on average. Its competing phases and elements may have used any of our builds. Put on one zero, their energies agreed within 0.13 meV per atom in nine of ten, but about one magnetic run in fifty ended in another state."}, "notes": ["The values with spin–orbit coupling rest on a further run, with no atom moved. All the others leave it out.", "The hull is built from a list of measured and predicted phases of these elements, in the same method. Most of those were relaxed by a learned potential and then loosely by DFT, which in a few left the potential's cell as it was.", "In our tests the cohesive energies of 22 transition metals missed by 0.4 eV per atom on average, and a compound carries its elements' errors in proportion.", "The states at the Fermi level are averaged over about 0.1 eV.", "A label such as Ni1 counts that element's sites, in the structure's order.", "The formation energy is relative to bcc Ba, ferromagnetic fcc Ni and grey Sn.", "Our list of phases has no other structure of this formula, so none was compared.", "r²SCAN puts grey tin, the reference for Sn, about 0.1 eV per atom too far below white tin, the metal (against the real difference in Mehl et al., arXiv:2010.07168). So a metal's formation energy can be about 0.1 eV too high for each Sn atom, as our fit to measured intermetallics also finds, with a wide scatter. That changes its energy above the hull only where elemental Sn is a competing phase."], "structure": {"cell": {"a": 4.223, "c": 16.15}, "sites": [["Ba", "2b", 0, 0, 0.25], ["Ni", "2a", 0, 0, 0], ["Ni", "4f", "1/3", "2/3", 0.0577], ["Sn", "4f", "1/3", "2/3", 0.5965]], "relaxed_in": "r²SCAN", "before_relaxation": {"source": "a guess, made by putting other elements into a known structure and scaling its cell", "space_group": "P6_3/mmc", "cell": {"a": 4.301, "c": 16.075}, "sites": [["Ba", "2b", 0, 0, 0.25], ["Ni", "2a", 0, 0, 0], ["Ni", "4f", "1/3", "2/3", 0.0765], ["Sn", "4f", "1/3", "2/3", 0.58]]}}, "values": {"formation_energy_eV_per_atom": -0.295, "energy_above_hull_meV_per_atom": 77, "cohesive_energy_eV_per_atom": 4.05, "band_gap_eV": 0.0, "states_at_fermi_level_per_eV_per_atom": 0.62, "unenhanced_sommerfeld_coefficient_mJ_per_K2_per_mol_of_atoms": 1.45, "density_g_per_cm3": 7.34, "volume_Å3_per_atom": 20.78, "magnetic_order": "none", "formation_energy_with_spin_orbit_eV_per_atom": -0.295, "band_gap_with_spin_orbit_eV": 0.0, "states_at_fermi_level_with_spin_orbit_per_eV_per_atom": 0.62, "dimensions_of_bonding": 3, "is_polar": false, "nearest_neighbours_Å": {"Ni–Sn": 2.49, "Ni–Ni": 2.61, "Ba–Sn": 3.48}, "neighbours": {"Ba": "6 Sn at 3.48 Å, 8 Ni (6 at 3.95 and 2 at 4.04 Å) and 6 Ba at 4.22 Å", "Ni1": "6 Ni at 2.61 Å and 6 Sn at 2.89 Å", "Ni2": "4 Sn (1 at 2.49 and 3 at 2.52 Å), 3 Ni at 2.61 Å and 3 Ba at 3.95 Å [3 more Ni at 3.07 Å]", "Sn": "7 Ni (1 at 2.49, 3 at 2.52 and 3 at 2.89 Å) and 3 Ba at 3.48 Å"}, "shortest_distances_of_other_pairs_Å": {"Sn–Sn": 3.96}, "lowest_mixture_of_other_formulas": [{"formula": "Ni3Sn2", "space_group": "Pnma", "share_of_atoms": 0.417, "formation_energy_eV_per_atom": -0.215, "structure_is_from": "the Materials Project"}, {"formula": "BaSn", "space_group": "Cmcm", "share_of_atoms": 0.333, "formation_energy_eV_per_atom": -0.846, "structure_is_from": "the Materials Project"}, {"formula": "Ni", "share_of_atoms": 0.25}], "energy_above_that_mixture_meV_per_atom": 77}, "notes_on_the_results": {"notes": ["DFT reaches this structure both by itself and after a learned potential has taken the relaxation's first steps. No distortion of lower symmetry was looked for, except any that an order of spins or orbitals brings, so the crystal may be unstable against one.", "No lower state came from starting with parallel or opposed spins."]}, "run_times": {"relaxation_and_ground_state": ["The learned potential PET-OMat, first guess at the structure, which DFT may not use (12 atoms): 11 s on 4 vCPUs (AMD EPYC).", "r²SCAN single point, 11 runs (12 atoms): from 12 s (243 k-points, light settings) to 38 s (72 k-points, spin-polarised) on 4 vCPUs, summing to 4.6 min.", "r²SCAN single point, 8 runs (spin-polarised, light settings): from 8 s (12 atoms, 243 k-points) to 1.7 min (24 atoms, 150 k-points) on 16 vCPUs, summing to 4.4 min.", "r²SCAN relaxation, 4 runs (12 atoms): from 9 s (243 k-points, 7 steps) to 28 s (243 k-points, spin-polarised, 7 steps) on 16 vCPUs, summing to 67 s.", "r²SCAN single point with band energies (12 atoms, 243 k-points, bands at 96 k-points): 12 s on 16 vCPUs (AMD EPYC).", "r²SCAN single point with density of states (12 atoms, 98 k-points, 784-point k-mesh for the density of states): 17 s on 4 vCPUs (AMD EPYC).", "r²SCAN+SOC single point with density of states (12 atoms, 98 k-points, 784-point k-mesh for the density of states): 47 s on 16 vCPUs (Intel Xeon).", "Together these used 2.1 vCPU-hours."]}}